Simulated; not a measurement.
{"formula": "Cs5BaI8", "space_group": "I-4", "property": "magnetic ordering temperature, exchange couplings and magnons", "method": {"name": "r²SCAN linear response, with a classical Monte Carlo", "program": "The DFT code and UppASD 6.0.2"}, "notes": ["These values belong to the calculated collinear order, which may well not be the real one, and another order would have others.", "The spins are turned slightly, with all the electrons free to relax, and the energy is mapped on E = −Σ J e·e over pairs of unit vectors, so a positive J favours parallel spins.", "The Curie–Weiss temperature is much rougher than an ordering temperature, and can have the wrong sign where couplings compete.", "A coupling's neighbours are the number of such pairs that an atom of its first site has, on average.", "An element's sites are numbered as they come in the structure.", "The values leave out spin–orbit coupling.", "The remaining notes are on the crystal's structure and ground state.", "Without a U, r²SCAN+rVV10 can turn an insulating oxide or halide with moments into a metal.", "r²SCAN+rVV10 can give a metal moments that are too large, or that the real one lacks, and can choose the wrong order."], "caution": "Some of these results are doubtful; see the notes after them.", "values": {"curie_temperature_K": 7.7, "mean_field_temperature_K": 130, "curie_weiss_temperature_K": 130, "model_keeps_the_order": true, "magnon_bandwidth_meV": 536, "spin_wave_stiffness_meV_Å2": 160, "exchange_stiffness_pJ_per_m": 0.09, "mean_spins_with_what_they_induce_μB": {"I1": 0.25}, "chief_couplings": [{"pair": "I1–I1", "distance_Å": 3.78, "neighbours": 1, "J_meV": 32.3}, {"pair": "I1–I1", "distance_Å": 5.5, "neighbours": 2, "J_meV": 0.05}, {"pair": "I1–I1", "distance_Å": 7.2, "neighbours": 2, "J_meV": 0.29}, {"pair": "I1–I1", "distance_Å": 7.72, "neighbours": 1, "J_meV": 0.7}]}, "structure": {"cell": {"a": 11.081, "c": 11.101}, "sites": [["Cs", "2a", 0, 0, 0], ["Cs", "8g", 0.1165, 0.2417, 0.636], ["Ba", "2c", 0, 0.5, 0.25], ["I", "8g", 0.0649, 0.3422, 0.9714], ["I", "8g", 0.082, 0.1935, 0.2975]], "relaxed_in": "r²SCAN+rVV10", "starting_structure": "a calculated one from the Alexandria database"}, "ground_state": {"method": "r²SCAN+rVV10", "program": "dft", "energy_above_hull_meV_per_atom": 61, "magnetic_order": "ferromagnetic", "kind_of_order_is_decided_in_this_method": false}, "notes_on_the_results": {"notes": ["No d or f shell in it has a moment of over 0.25 μB, so the model takes the atoms with the largest moments for its spins. Such moments needn't act as rigid spins, so its temperatures may be far off.", "An oxide or a halide without a gap is often a false metal, whose couplings can be far from the real crystal's.", "In this calculation it is a metal.", "All of one atom's couplings add up to: I1 +33.6 meV. The model fades them out between 12 and 24 Å, and each sum is of the faded ones, though the chief couplings are given whole.", "In the model this order is stable against every small turn, so no spiral, canting or other order lies lower.", "Moments this small change their size as they turn, which the model leaves out, so the temperatures may be wrong by a factor of two or more.", "The magnons are from linear spin-wave theory without anisotropy. Their stiffness is the geometric mean of three principal values that run from 73 to 240 meV Å². The higher magnons would be broadened by the electrons' spin flips. The model holds these small moments at a fixed size, so its magnons may be far off.", "The response is on a k-mesh of 125 points, with a smearing of 0.1 eV.", "A metal's distant couplings converge slowly. In our test on 142 metals of up to 16 atoms, by the force theorem, a k-mesh 1.5 times as fine, with the couplings faded out by 36 Å, changed the mean-field temperature by a median 1%. It changed those stiffnesses and magnon speeds that we would give as values by a median 3%, and one in ten by over 14%, and it reversed the order's stability against small turns in 9 of the metals.", "The remaining notes are on the crystal's structure and ground state.", "The magnetic order is undecided, since the lowest states are too close to rank with confidence.", "The ground state's Fermi level lies less than 0.1 eV below a gap of about 4.3 eV, with 1 hole between them for every 14 atoms."]}, "run_times": {"this_property": ["r²SCAN single point (14 atoms, 3×3×3 k-mesh, spin-polarised, light settings): 13 s on 4 vCPUs (AMD EPYC).", "r²SCAN single point with exchange couplings (14 atoms, 5×5×5 k-mesh, spin-polarised): 9.2 min on 16 vCPUs (Intel Xeon).", "UppASD, classical Heisenberg Monte Carlo temperature scan with the model's ground state and spin waves (4 spins and 654 couplings per cell, supercells of some thousands of spins): 3.2 min on 2 vCPUs (AMD EPYC).", "Together these used 2.6 vCPU-hours."]}}